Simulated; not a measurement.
{"material": "amorphous As₂₄Se₇₆", "nominal_atomic_percent": {"As": 24.0, "Se": 76.0}, "how_its_cells_were_made": "A learned potential (a NEP) cooled 6 melts of about 100 atoms (starting temperature 1200 K) at 0.7 K/ps, under 0.3 GPa, and another, PET-MAD, annealed them. VASP, in r²SCAN+rVV10 without spin, then relaxed each glass's atoms and volume at 0 K. The melts were cooled under a load, which was chosen to bring six trial glasses near their measured densities. So fast a quench leaves more disorder than a real glass has, and the composition may really crystallise or unmix.", "cells": 6, "density": {"method": "The volume that VASP's r²SCAN+rVV10 gave after the learned potential's quench.", "known_error": "It was about 4% under the measured density in 32 chalcogenide glasses and films.", "g_per_cm3": 4.33}, "thermal_conductivity": {"method": "Calculated by the harmonic theory of Allen and Feldman, in r²SCAN+rVV10 without spin, by our plane-wave PAW DFT code. That relaxed each cell's atoms again at its volume, to 0.003 eV/Å, and found its force constants by perturbation theory, at 300 eV and Γ. They were interpolated to 4×4×4 wavevectors, with the long-ranged forces of the Born charges. Those forces are left out in cell 1, where the filled and empty levels at that k-point, which may be a defect's, lie within 0.5 eV, and the levels there are smeared by 0.05 eV. A mode's diffusivity sums its couplings to the others by the heat flux, and we gave that sum's delta function a Gaussian's standard deviation of 0.35 to 0.37 meV, which is four spacings of the lower half of the modes. The modes have Bose–Einstein statistics, and the structure is frozen at every temperature. Anharmonicity, the long free paths of sound waves, any electrons' heat and a film's interfaces are left out.", "known_error": "It usually reads low, and it failed its check on changes. For about 35 chalcogenide glasses and films at room temperature, it gave a median of about 0.75 of the measured value, and 0.6 to 1.15 for eight in ten. Most bulk selenides read about 0.7, as did Ge₂Sb₂Te₅, the best-measured film, while one laboratory's films and two Te-rich glasses mostly read high. It followed the changes among bulk Ge–Ga–Se glasses, but among like tellurides it did worse than assuming none. Other temperatures are unchecked, and many such glasses soften or crystallise below 600 K.", "numerical_tests": "In tests on about ten chalcogenide cells, another k-point moved the value at 300 K by up to 4%, and the recommended 500 eV by about 1% at most. Leaving out the Born charges' forces lowered it by 2 to 6%. VASP's force constants, with our own sum, gave 7% more in one cell. Twice the atoms moved GeSe₂'s by −1 ± 3%.", "cautions": ["Some of these results are doubtful; see the notes after them."], "at_300_k_w_per_m_k": 0.142, "its_standard_error_over_the_cells": 0.005, "by_cell_at_300_k_w_per_m_k": {"1": 0.142, "2": 0.159, "3": 0.151, "4": 0.137, "5": 0.134, "6": 0.13}, "thermal_diffusivity_at_300_k_mm2_per_s": 0.108, "by_temperature_w_per_m_k": {"100 K": 0.13, "150 K": 0.137, "200 K": 0.14, "250 K": 0.141, "300 K": 0.142, "400 K": 0.143, "500 K": 0.144, "600 K": 0.144}, "notes_on_the_results": {"cautions": ["In cells 1, 3 and 4, some interpolated modes away from Γ are imaginary, and are left out."]}}, "minimum_thermal_conductivity": {"method": "Cahill and Pohl's formula, for comparison, with the speeds of sound from Voigt's averages of VASP's r²SCAN+rVV10 elastic constants. For those a learned potential proposed how the ions follow a strain.", "known_error": "It reads high. For about 35 chalcogenides, the value at 300 K was a median 1.3 times the measured one, and 1.1 to 2.1 for eight in ten. Such cells' Young's moduli average about 14% under the measured ones, so the speeds are probably a little low.", "longitudinal_and_transverse_speeds_km_per_s": [2.04, 1.06], "at_300_k_w_per_m_k": 0.24, "at_high_temperature_w_per_m_k": 0.24}, "thermodynamics": {"method": "Our harmonic sums over the same r²SCAN+rVV10 modes of our DFT code, at constant volume.", "known_error": "They weren't checked against measurements. They leave out anharmonicity, expansion, the glass transition and the configurational entropy.", "heat_capacity_j_per_g_k": {"100 K": 0.227, "150 K": 0.268, "200 K": 0.288, "250 K": 0.298, "300 K": 0.304, "400 K": 0.311, "500 K": 0.314, "600 K": 0.315}, "vibrational_entropy_at_300_k_j_per_k_and_mole_of_atoms": 43.2, "zero_point_energy_mev_per_atom": 25.3}, "vibrations": {"method": "Our sums over the same harmonic r²SCAN+rVV10 modes and Allen–Feldman diffusivities of our DFT code, with the cells pooled. A participation ratio is 1 where all atoms share a mode's energy equally.", "known_error": "They weren't checked against measurements. In four cells of various glasses, VASP's wavenumbers agreed within about 5 cm⁻¹ (root mean square). So small a cell describes the lowest band poorly, and overstates a localised mode's participation ratio.", "columns": ["per cent of the modes", "their mean diffusivity in mm²/s", "per cent of the conductivity at 300 K", "their mean participation ratio at Γ", "per cent of the infrared intensity at Γ, by the Born charges of cells 2, 3, 4, 5 and 6"], "by_wavenumber_per_cm": {"0 to 20": [3.8, 0.404, 14.8, 0.47, 0.2], "20 to 40": [10.7, 0.254, 26.2, 0.5, 1.1], "40 to 60": [11.6, 0.181, 20.3, 0.48, 2.2], "60 to 80": [10.6, 0.131, 13.3, 0.45, 3.6], "80 to 100": [9.4, 0.099, 8.9, 0.39, 4.2], "100 to 120": [8.9, 0.076, 6.4, 0.34, 3.6], "120 to 140": [5.8, 0.038, 2.1, 0.22, 1.9], "140 to 160": [2.2, 0.009, 0.2, 0.09, 2.1], "160 to 180": [0.4, 0.007, 0.0, 0.04, 2.5], "180 to 200": [1.4, 0.014, 0.2, 0.06, 10.1], "200 to 220": [5.3, 0.027, 1.3, 0.13, 24.4], "220 to 240": [9.1, 0.032, 2.6, 0.21, 21.7], "240 to 260": [10.2, 0.027, 2.4, 0.21, 12.7], "260 to 280": [9.0, 0.017, 1.3, 0.15, 8.1], "280 to 300": [1.4, 0.005, 0.1, 0.05, 1.0], "300 to 320": [0.1, 0.0, 0.0, 0.02, 0.4], "320 to 340": [0.1, 0.0, 0.0, 0.02, 0.2]}}, "dielectric_response": {"method": "Perturbation theory in r²SCAN+rVV10 by our DFT code, on one shifted k-point, with the ions' part from the harmonic modes at Γ. One soft mode can dominate that part in a cell, so these are medians over cells 2, 3, 4, 5 and 6.", "known_error": "These weren't checked against measurements, and defect levels in a quenched cell's gap can inflate them. In 99 chalcogenide cells the electronic constant was a median 6% above that of a method in VASP, and the static one 9%. In cell 6, the program warned that the k-points may be too few for this response.", "electronic_dielectric_constant": 7.99, "static_dielectric_constant": 11.1, "mean_born_charges_e": {"As": 1.74, "Se": -0.55}}, "run_times": ["r²SCAN+rVV10 relaxation, perturbation theory and Allen–Feldman sums in our DFT code (100 atoms): 1,251 s on 16 vCPUs (AMD EPYC).", "r²SCAN+rVV10 relaxation, perturbation theory with a field and Allen–Feldman sums in our DFT code, 5 runs (100 atoms): 1,026 to 1,525 s each on 16 vCPUs (AMD EPYC)."]}